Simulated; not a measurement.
{"formula": "CoBr2·2H2O", "space_group": "C2/m", "property": "altermagnetism and spin splitting", "method": {"name": "r²SCAN+U+rVV10 (U = 2.3 eV on Co)", "program": "dft", "known_error": "Its classing of a given order agreed with a second analysis for all 137 antiferromagnets in our tests, so it is as sure as the calculated order and structure."}, "notes": ["These values belong to the calculated collinear order, which may well not be the real one, and another order would have others.", "The remaining notes are on the crystal's structure and ground state.", "In our tests on oxides, the gap in r²SCAN with a U missed measured ones by 0.5 eV on average, and was about as often too wide as too narrow.", "r²SCAN+U+rVV10 can choose the wrong magnetic order, or give one to a crystal that really has none."], "values": {"is_altermagnet": false, "largest_spin_moment_within_a_sphere_μB": 2.56}, "structure": {"cell": {"a": 7.631, "b": 8.68, "c": 3.707, "beta": 97.96}, "sites": [["Co", "2a", 0, 0, 0], ["O", "4g", 0, 0.2327, 0], ["H", "8j", 0.0865, 0.2986, 0.1436], ["Br", "4i", 0.245, 0, 0.5651]], "relaxed_in": "r²SCAN+U+rVV10 (U = 2.3 eV on Co)", "starting_structure": "a calculated one from the Materials Project"}, "ground_state": {"method": "r²SCAN+U+rVV10", "program": "dft", "energy_above_hull_meV_per_atom": 2, "magnetic_order": "antiferromagnetic"}, "notes_on_the_results": {"notes": ["In the calculated order, spins are parallel out to 3.71 Å, and opposed in all of the Co–Co pairs at 5.78 Å and in all at 6.57 Å. The real crystal's pattern can be another.", "It isn't an altermagnet, since a translation takes one spin's atoms to the other's, which makes the two spins' bands the same at every k-point. None of the orders that were searched is one."]}}